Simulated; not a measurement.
{"property": "adsorption energy", "adsorbate": "TiCp2Cl2", "adsorbate_name": "dichlorobis(cyclopentadienyl)titanium", "adsorbate_formula": "C10H10Cl2Ti", "surface": "α-cristobalite SiO₂(101) with 4.9 single silanols per nm²", "series": ["Adsorption of compounds of Ti on α-cristobalite SiO₂(101) with 4.9 single silanols per nm², changing the ligands", "Adsorption of the compounds MCp2Cl2 on α-cristobalite SiO₂(101) with 4.9 single silanols per nm², changing the central atom M", "Adsorption of TiCp2Cl2 on the metals, nitrides and oxides that meet in selective deposition, changing the surface"], "definition": "The energy of the slab with one adsorbate, less those of the relaxed clean slab and the free adsorbate, so that a negative one means binding. It has no zero-point, thermal or spin–orbit term.", "method": "Plane-wave PAW DFT, with a dipole correction and Gaussian smearing of 0.01 eV, extrapolated to none. r²SCAN+rVV10 relaxed the slabs at a cutoff of 570 eV with the Γ point. rev-vdW-DF2, RPBE-D3, HSE06-D3 and ωB97M-V are self-consistent single points on those structures, at 510 eV (570 for ωB97M-V). D3 is the dftd3 library's, with zero damping for RPBE and Becke–Johnson damping for HSE06. The free adsorbate is in a box, at Γ, relaxed from a conformer that the learned potential OrbMol chose. The DFT code's cutoffs are the middle of a smooth edge, and its single points have its search for lower electronic states. The slab's runs have no spin, and that with the adsorbate was tested for a magnetic state.", "slab": "The slab was cut from the bulk crystal, with two sheets of tetrahedra. Its lowest layers are held at the bulk's places, and their cut bonds are capped with H. Its top was annealed with the learned potential PET-MAD-S 1.6, and r²SCAN+rVV10 then chose among several forms. Its cell has 64 O, 32 Si and 16 H, and one adsorbate on one side, which is 0.61 per nm².", "search": "The learned potential PET-MAD with D3 and another learned potential proposed poses from 240 starts and 48 further moves. DFT took a few steps in 14 trials, and went on to relax 5. The search was for the whole molecule, and didn't look for its reactions, whose products may lie much lower. A further search with PET-MAD, from 80 more starts, let the molecule's ligands slip on its metal, and DFT's trials include its best whole poses. Starts were put in contact, so a barrier may lie between the gas and a structure here.", "known_errors": "Against 14 measured energies of small molecules on hydroxylated silica, r²SCAN+rVV10 failed our check. It missed them by 0.51 eV on average (95% of their mean), mostly binding too strongly, and changes between like cases by 0.30 eV (326%). The other methods' errors in the energies were 83% in rev-vdW-DF2, 78% in RPBE-D3, 101% in HSE06-D3 and 93% in ωB97M-V. All but one of those cases set a powder against the best site of a small patch of glass, which has deep hollows and strained Si. They leave out additions across a Si–O bond, by a rule made after the first results. On quartz, the one crystal, r²SCAN+rVV10's error was 5%. None of those adsorbates had Cl or Ti. In 76 adsorptions of molecules on silicon and, less often, its oxide and nitride, mostly weak ones, the mean differences from our values corrected to CCSD(T) were 8% (0.05 eV) for r²SCAN+rVV10, 10% for rev-vdW-DF2, 12% for ωB97M-V, 15% for RPBE-D3 and 17% for HSE06-D3. In 70 random cases, two searches that were at least as thorough as this one differed by over 0.05 eV in five (by up to 1.2 eV, or about 50%), and in a sixth only one of them found a minimum with the molecule whole. So a lower structure is missed in a few per cent or more. In 25 cases, 1.3 to 2 times the area moved the energy by 0.02 eV on average (1%), and 0.19 at most. In 27 cases on nine crystalline faces, a slab half as thick again moved it by 0.01 eV on average (1%) and 0.08 at most, but on rutile TiO₂(110) the thickness moved it by up to 0.3 eV (12%).", "adsorption_energy_eV": {"r²SCAN+rVV10": -0.95, "rev-vdW-DF2": -0.84, "RPBE-D3": -0.8, "HSE06-D3": -1.04, "ωB97M-V": -1.02}, "agreement": "The 5 functionals agree on the sign. They span 0.24 eV, or 25% of r²SCAN+rVV10's value.", "log10_of_the_desorption_rate_per_s": {"about": "Only an estimate, which takes the binding energy for the barrier. Its prefactor of 1e16 per second is assumed, and could be off by two or three powers of ten. Each 0.1 eV of error in the energy is about another, and r²SCAN+rVV10 mostly binds too strongly, so the true rate is probably higher, and may lie outside the range. A reaction may come first.", "150 °C": {"r²SCAN+rVV10": 5, "range_over_the_functionals": [4, 6]}, "300 °C": {"r²SCAN+rVV10": 8, "range_over_the_functionals": [7, 9]}}, "in_r²SCAN+rVV10": {"geometry": {"about": "A bond here is a distance within 0.4 Å of the sum of two covalent radii, or 0.3 Å with H.", "binding": "No atom of it is within bonding distance of the surface. It accepts 3 hydrogen bonds.", "hydrogen_bonds_ang": [{"surface O–H···Cl": 2.18}, {"surface O–H···Cl": 2.19}, {"surface O–H···Cl": 2.59}], "height_of_its_lowest_C_over_the_outermost_O_ang": 0.85, "its_most_changed_bonds_free_and_adsorbed_ang": {"Ti–Cl": [[2.323, 2.362], [2.324, 2.353]], "Ti–C": [[2.374, 2.349], [2.423, 2.403], [2.385, 2.368], [2.397, 2.381]]}, "largest_move_in_the_slab_but_for_H_ang": {"O": 0.35}, "shortest_distance_to_its_periodic_images_ang": 7.92}, "parts_of_the_energy_eV": {"straining_the_slab": 0.21, "straining_the_adsorbate": 0.04, "joining_the_two_in_those_shapes": -1.2}, "rVV10's_term_within_the_whole_eV": -0.41, "bader_charges_e": {"net_on_the_adsorbate's_atoms": 0.07, "at_its_closest_bonds_before_and_after": {"surface H (which had bonds to 1 O)": [0.62, 0.62], "adsorbate Cl (which had bonds to 1 Ti)": [-0.63, -0.64]}}, "dipole_of_the_free_adsorbate_debye": 4.83, "shift_of_the_vacuum_level_on_adsorption_eV": -1.06, "structure": {"about": "In Å, from the slab's nearest atom, with z along the outward normal.", "cell_ang": [[12.857, 0.0, 0.0], [-2.052, 12.692, 0.0], [0.0, 0.0, 29.0]], "adsorbate": ["Ti 3.05 -0.09 2.51", "C 3.37 0.71 4.72", "C 3.63 -0.67 4.76", "C 2.43 -1.36 4.47", "C 1.42 -0.40 4.27", "C 1.99 0.88 4.39", "H 4.08 1.50 4.89", "H 4.60 -1.13 4.93", "H 2.33 -2.43 4.35", "H 0.40 -0.61 3.99", "H 1.47 1.81 4.28", "C 2.54 1.80 1.16", "C 3.27 0.90 0.33", "C 4.56 0.77 0.86", "C 4.64 1.56 2.03", "C 3.41 2.23 2.18", "H 1.51 2.09 1.02", "H 2.87 0.40 -0.54", "H 5.34 0.14 0.46", "H 5.51 1.66 2.66", "H 3.17 2.94 2.96", "Cl 4.51 -1.90 2.16", "Cl 1.25 -1.13 1.39"], "nearest_atoms_of_the_slab": ["H 0.00 0.00 0.00", "H 3.71 -2.57 0.23", "O 2.26 -1.19 -2.29", "H 0.61 -2.89 -0.41", "O 4.84 -1.02 -1.88", "O 1.09 2.17 -1.87", "O 3.59 2.32 -2.62", "Si 3.60 -2.06 -1.98", "O -0.59 0.61 -0.47", "O 3.41 -2.93 -0.62", "O 5.25 3.36 -0.84", "O 5.96 1.34 -2.44", "O -0.24 -3.06 -0.83", "Si 5.87 -0.22 -2.84", "Si -0.20 1.19 -1.93", "Si 2.12 2.96 -2.83", "H 6.12 3.65 -0.56", "Si 5.12 2.72 -2.33", "Si 1.07 -1.19 -3.41", "O 0.06 0.01 -3.02", "O 7.35 -0.82 -2.60"]}}, "orbital_levels_from_the_vacuum_eV": {"about": "A thin slab's edges differ from a thick crystal's, and may be those of either face. An empty level within 1.2 eV of the vacuum is left out.", "r²SCAN+rVV10": {"clean_slab_over_the_whole_zone": {"highest_filled": -8.31, "lowest_empty": -1.59}, "free_adsorbate": {"highest_filled": -5.87, "lowest_empty": -3.35}, "with_the_adsorbate_on_the_mesh": {"highest_filled": -5.92, "lowest_empty": -3.53, "shares_of_those_on_the_adsorbate": [0.98, 0.98]}}, "HSE06": {"clean_slab_over_the_whole_zone": {"highest_filled": -9.17, "lowest_empty": -1.4}, "free_adsorbate": {"highest_filled": -6.34, "lowest_empty": -2.83}, "with_the_adsorbate_on_the_mesh": {"highest_filled": -6.36, "lowest_empty": -2.96, "shares_of_those_on_the_adsorbate": [0.98, 0.98]}}}, "runs_below": "They are those on the slab with its adsorbate, and any that ran out of memory. The references' had like inputs, and are left out with their warnings. The first steps were stopped after six on purpose, which the DFT code can call a failure.", "run_times": ["relaxations with a learned potential, and not DFT (135 atoms): 68 s on one shared H100.", "search for poses with the learned potential PET-MAD-S 1.6.0 and D3, 2 runs (135 atoms): 1,576 to 1,709 s each on 16 vCPUs (AMD EPYC).", "r²SCAN+rVV10 first steps from several poses in the DFT code, 4 runs (135 atoms): 268 to 759 s each on 8 vCPUs (AMD EPYC, Intel Xeon).", "r²SCAN+rVV10 relaxation, 7 runs (135 atoms): 250 to 661 s each on 8 vCPUs (AMD EPYC, Intel Xeon).", "run in the DFT code that needed more memory, 2 runs: 157 to 165 s each on 8 vCPUs (AMD EPYC).", "r²SCAN+rVV10 single point, 2 runs (135 atoms): 155 to 161 s each on 16 vCPUs (AMD EPYC).", "rev-vdW-DF2 and RPBE single points (135 atoms): 63 s on 8 vCPUs (AMD EPYC).", "HSE06 single point (135 atoms): 13 s on one H200.", "ωB97M-V single point (135 atoms): 22 s on one H200."]}